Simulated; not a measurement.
{"formula": "KLiYF5", "space_group": "P2_1/c", "property": "point defect", "of": {"defect": "Ba on K's site"}, "method": {"name": "r²SCAN supercell at one k-point, searched from several starting structures in PBEsol, corrected for its size, and set against HSE06's band edges", "program": "VASP 6.6.1, with our DFT code for the band edges and the permittivity, and pydefect 0.10.1 for the correction"}, "notes": ["Charges from +1 to −1 were calculated, in a supercell of 96 atoms whose images lie 10.6 Å apart. There, at one mean-value k-point, away from Γ, VASP relaxed twelve defect structures with PBEsol, and then, with r²SCAN, the best at each charge that the defect held. A relaxation stops, often at its first step in the second functional, once it is predicted to gain under 4 meV more in the first or 8 meV in the second, and that gain is counted. One that runs out of steps may have up to 50 meV left. The size correction (after Kumagai and Oba) uses a static permittivity of 6.5 to 6.7 by axis.", "The remaining notes are on the crystal's structure and ground state.", "The gap of a halide in r²SCAN is typically 25 to 35% too narrow, by our tests."], "caution": "Some of these results are doubtful; see the notes after them.", "structure": {"cell": {"a": 6.447, "b": 11.697, "c": 6.269, "beta": 113.58}, "sites": [["K", "4e", 0.0551, 0.1508, 0.0408], ["Li", "4e", 0.4394, 0.745, 0.5391], ["Y", "4e", 0.3176, 0.5026, 0.18], ["F", "4e", 0.044, 0.5095, 0.8249], ["F", "4e", 0.276, 0.6966, 0.2218], ["F", "4e", 0.2908, 0.175, 0.7834], ["F", "4e", 0.3345, 0.5331, 0.549], ["F", "4e", 0.4619, 0.1058, 0.4627]], "relaxed_in": "r²SCAN", "starting_structure": "a measured one from the Crystallography Open Database"}, "values": {"host_band_gap_eV": 9.56, "stable_charges": [1, 0, -1], "transition_levels": [{"charges": "+1/0", "above_valence_band_eV": 8.7, "below_conduction_band_eV": 0.86}, {"charges": "0/-1", "above_valence_band_eV": 9.25, "below_conduction_band_eV": 0.31}], "formation_energy_with_fermi_level_at_valence_band_top_eV": {"+1": -7.04, "0": 1.67, "-1": 10.92}, "formation_energy_with_fermi_level_in_mid_gap_eV": -2.25, "growth_for_these_energies": {"favours_the_defect": "most", "chemical_potentials_from_elements_at_0_K_eV": {"Ba": -0.6, "K": 0.0}, "in_equilibrium_with": ["elemental K", "elemental Y", "solid LiF from the Materials Project", "solid Ba₄Y₃F₁₇ from the Materials Project"]}, "unpaired_electrons": {"+1": 0, "0": 1, "-1": 0}, "capture_of_a_carrier": {"charge_before": 0, "captures": "hole", "zero_phonon_line_eV": 8.7, "relaxation_energy_eV": 1.82, "mean_phonon_energy_meV": 39, "huang_rhys_factor": 47.0, "classical_barrier_to_nonradiative_capture_eV": 6.5, "emission_peak_if_radiative_eV": 6.88, "emission_width_at_300_K_eV": 0.79}}, "ground_state": {"method": "r²SCAN", "program": "our DFT code", "energy_above_hull_meV_per_atom": 0, "magnetic_order": "none"}, "notes_on_the_results": {"notes": ["Aligned by the mean electrostatic potential, HSE06's valence-band top lies 1.06 eV below r²SCAN's, and its conduction-band bottom 0.31 eV above r²SCAN's, whose gap is 8.19 eV with the supercell's settings. Unless it is said below, a deep level stays put while those edges move, so its depth changes by that edge's shift.", "At a charge of +1, it has 9 F at 2.60 to 2.96 Å, where K had 9 F at 2.61 to 3.10 Å. At a charge of 0, with one unpaired electron and 73% of the atoms' spin on two Y and one Ba, it has 9 F at 2.63 to 3.10 Å, where K had 9 F at 2.61 to 3.10 Å. At a charge of −1, it has 8 F at 2.63 to 2.82 Å, where K had 9 F at 2.61 to 3.10 Å (of which 1 F is now 3.87 Å away), and one F atom has moved 1.4 Å away from the defect's site.", "At a charge of 0 the defect can capture a hole from the valence-band top, which frees 8.70 eV. The atoms then move, by 4.1 amu^½ Å in mass-weighted distance, and give 1.82 eV to phonons, so the emission peaks at 6.88 eV. Of that relaxation, 0.53 eV is the correction for the cell's size, mostly for the ions' polarisation beyond it. The motion and its forces are only those within the cell. By the forces that set off that motion, the phonons' mean energy is 39 meV, and so the Huang–Rhys factor is 47. That makes the band 0.63 eV wide at half its height in the cold, and 0.79 eV at 300 K. The two states' parabolas cross 6.5 eV up, which is the classical barrier to capture without light. Any error in HSE06's gap passes into these energies. Stiff modes rule the phonons' mean energy, so the Huang–Rhys factor is a lower bound. The hole is taken from its band's edge, though by this method it first traps itself in this crystal, by 2.01 eV, which would lower the zero-phonon line by as much. In our tests in GaN, this method's emission peaks were 0.15 to 0.9 eV too low.", "F₂ is taken as no richer than at 1000 K and 1 bar, and all else is at 0 K. With the Fermi level less than 7.04 eV above the valence-band top its energy is below zero, so it would form until it had pushed the Fermi level back.", "By this method, the last electron at a charge of −1 is bound hardly more deeply, if at all, than one that traps itself in the perfect crystal, which gains 0.84 eV with its self-interaction avoided. So it may belong or pass to the host, and that charge may not be stable. Only the nearest neighbours are listed, so longer bonds may be left out. HSE06 often makes so wide a gap too narrow, by a few tenths of an eV or, in the widest, by over 2 eV, so levels may lie further from one edge or both than is given, and one just inside the true gap may be missed. The edges' error also passes into the formation energies of charged states, and of those with a shallow or localised carrier."], "on_the_method": {"known_error": "Twenty donors' levels were 0.15 eV from measured ones on average, but the seven deeper than 0.1 eV were 0.4 off and the worst 1.4; formation energies were 0.5 eV off for Schottky and Frenkel pairs, nearly all in halides, and a like calculation of neutral oxygen vacancies was 0.8 eV off."}}, "run_times": {"this_property": ["Our DFT code, r²SCAN single point (32 atoms, 24 k-points): 24 s on 4 vCPUs (Intel Xeon).", "Our DFT code, HSE06 single point with band energies (32 atoms, 12 k-points, bands at 3 k-points): 2.0 min on 16 vCPUs (Intel Xeon).", "Our DFT code, r²SCAN single point with band energies (32 atoms, 48 k-points, bands at 4 k-points): 14 s on 16 vCPUs (Intel Xeon).", "Our DFT code, r²SCAN DFPT Γ-point phonons, permittivity and Born charges with their ground state (32 atoms, 24 k-points, further k-points of its own for the field's response): 87 s on 16 vCPUs (AMD EPYC).", "pydefect, finite-size charge corrections, 13 runs: 2 s each on 4 vCPUs (AMD EPYC), summing to 26 s.", "Its runs, timed or not, include those on the perfect crystal, and any on an element, but not those behind its hull of competing phases."]}}